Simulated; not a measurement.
{"formula": "KCeF4", "space_group": "Pnma", "property": "a calculation that gave no result", "of": {"calculation": "the phonons' Boltzmann equation", "settings": {"functional": "r2SCAN+U", "temperature": 300, "grain": 100}}, "method": {"name": "the phonons' Boltzmann equation, for the crystal as relaxed in r²SCAN+U (U = 1 eV on Ce)", "program": "dft"}, "notes": ["The remaining notes are on the crystal's structure and ground state.", "In our tests on UO₂, CeO₂ and CeF₃, the gap in r²SCAN+U was about 1 to 3 eV too narrow (against the measured gaps in Chen and Kaltsoyannis, J. Phys. Chem. C 126, 11426, 2022; Lukens et al., Chemical Science, 2023; and Itoh et al., Journal of Luminescence, 2009).", "r²SCAN+U can choose the wrong magnetic order, or give one to a crystal that really has none."], "caution": "The crystal's structure or ground state is in some doubt; see the notes after the results.", "structure": {"cell": {"a": 6.294, "b": 3.788, "c": 15.586}, "sites": [["K", "4c", 0.222, 0.25, 0.202], ["Ce", "4c", 0.2517, 0.25, 0.9377], ["F", "4c", 0.0044, 0.25, 0.0597], ["F", "4c", 0.0881, 0.25, 0.8041], ["F", "4c", 0.1021, 0.25, 0.3636], ["F", "4c", 0.1377, 0.25, 0.5369]], "relaxed_in": "r²SCAN+U (U = 1 eV on Ce)", "starting_structure": "a calculated one from the Materials Project"}, "ground_state": {"method": "r²SCAN+U", "program": "dft", "energy_above_hull_meV_per_atom": 0, "magnetic_order": "ferromagnetic", "kind_of_order_is_decided_in_this_method": false}, "notes_on_the_results": {"notes": ["The conductivity isn't settled, since in 1 of the first 2 pairs of displaced supercells the electrons settled with other magnetic moments than the crystal's at rest.", "The remaining notes are on the crystal's structure and ground state.", "The magnetic order is undecided, since the lowest states are too close to rank with confidence.", "The gap depends on the order: in r²SCAN+U and on the same k-points, another state, with opposed spins and no net moment, has a gap that is 0.09 eV wider."]}, "run_times": {"this_calculation": ["Drawing of randomly displaced supercells: 2 s on 4 vCPUs (AMD EPYC).", "r²SCAN+U single point, with its SCF unconverged (120 atoms, 4 k-points, spin-polarised): 25 min on 16 vCPUs (AMD EPYC).", "r²SCAN+U single point (120 atoms, 4 k-points, spin-polarised): 5.8 h on 32 vCPUs (AMD EPYC).", "r²SCAN+U single point, 3 runs (spin-polarised): from 7.2 min (72 atoms, 6 k-points) to 19 min (120 atoms, 4 k-points) on 16 vCPUs (AMD EPYC), summing to 34 min.", "Together these used 202 vCPU-hours."]}}